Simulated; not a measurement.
{"formula": "YbNi4B", "space_group": "P6/mmm", "property": "electric field gradients and quadrupole couplings", "method": {"name": "r²SCAN", "program": "our DFT code", "known_error": "These runs use our DFT code's usual PAW data, as the ground state did."}, "notes": ["The gradients are for atoms at rest. Vzz is the tensor's principal value of largest size. A coupling is the size of eQVzz/h, for the isotope's tabulated quadrupole moment Q (Stone, IAEA, INDC(NDS)-0833, 2021). A site's number counts its element's sites in the structure's order.", "Spin–orbit coupling is left out, which can move the gradients at and beside Yb. In our tests it moved some heavy elements' by next to nothing, and Bi's in Bi₂Se₃ by over half.", "The gradients are those of the magnetic state, whose order, uneven filling of the orbitals or slight distortion can give a site a gradient or an asymmetry that the structure's symmetry forbids. Where it makes a site's atoms differ, the largest is given. An NQR line leaves out the hyperfine field of that order, which would split it.", "The remaining notes are on the crystal's structure and ground state.", "r²SCAN binds trivalent Yb too weakly, by about 0.6 eV for each Yb atom beyond its usual error, and divalent YbCl₂ by 0.4, in our tests against measurement. It also puts Yb's filled 4f levels too high, which narrows the gap of a compound of divalent Yb or closes it.", "r²SCAN can give a metal moments that are too large, or that the real one lacks, and can choose the wrong order."], "caution": "Some of these results are doubtful; see the notes after them.", "structure": {"cell": {"a": 4.937, "c": 6.828}, "sites": [["Yb", "1a", 0, 0, 0], ["Yb", "1b", 0, 0, 0.5], ["Ni", "2c", "1/3", "2/3", 0], ["Ni", "6i", 0.5, 0, 0.2923], ["B", "2d", "1/3", "2/3", 0.5]], "relaxed_in": "r²SCAN", "starting_structure": "a calculated one from the Materials Project"}, "values": {"sites": {"Yb1": {"Vzz_1e21_V_per_m2": null}, "Yb2": {"Vzz_1e21_V_per_m2": null}, "Ni1": {"Vzz_1e21_V_per_m2": -1.41, "asymmetry": 0.18, "isotope": "61Ni", "quadrupole_coupling_size_MHz": 5.53, "highest_NQR_line_MHz": 2.78}, "Ni2": {"Vzz_1e21_V_per_m2": -3.43, "asymmetry": 0.38, "isotope": "61Ni", "quadrupole_coupling_size_MHz": 13.5, "highest_NQR_line_MHz": 6.89}, "B": {"Vzz_1e21_V_per_m2": -0.59, "asymmetry": 0.01, "Vzz_axis": "along c", "isotope": "11B", "quadrupole_coupling_size_MHz": 0.581, "highest_NQR_line_MHz": 0.29}}}, "ground_state": {"method": "r²SCAN", "program": "our DFT code", "energy_above_hull_meV_per_atom": 0, "magnetic_order": "antiferromagnetic"}, "notes_on_the_results": {"notes": ["In 10²¹ V/m², Vzz comes out as −5.85 (asymmetry 0.00) at Yb1 and +11.6 (asymmetry 0.40) at Yb2. That isn't given as a value, since the f shell may be partly filled, and this calculation can't be relied on for which of its orbitals are filled.", "The gradient at Ni1 and Ni2 is less sure than the known error says. In our repeats of gradients over 0.3 × 10²¹ V/m² that passed our other checks, our DFT code's and VASP's sizes differed by over a quarter at 17 of 48 sites of Ni, against 4% of the sites of most other elements.", "At Ni1 and Ni2, a coarser mesh of k-points may change the gradient by up to a quarter, or by 0.04 × 10²¹ V/m² where it is small.", "The remaining notes are on the crystal's structure and ground state.", "A further run with spin–orbit coupling ended with markedly other moments than the ground state's, which may or may not be the coupling's doing."]}, "run_times": {"this_property": ["Our DFT code, r²SCAN single point with electric field gradients (24 atoms, 700 k-points, spin-polarised): 3.0 min on 16 vCPUs (Intel Xeon).", "Our DFT code, r²SCAN single point with electric field gradients on a coarser k-mesh as a check (24 atoms, 280 k-points, spin-polarised): 3.7 min on 16 vCPUs (Intel Xeon).", "Together these used 1.8 vCPU-hours."]}}